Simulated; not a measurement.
{"formula": "SnSb3(PO4)4", "space_group": "Pm", "property": "relaxed structure and formation energy", "method": {"name": "r²SCAN", "program": "dft", "known_error": "On oxides and halides in our tests, it missed measured formation enthalpies by 0.07 eV per atom and volumes by 1% on average. Its competing phases and elements may have used any of our builds. Put on one zero, their energies agreed within 0.13 meV per atom in nine of ten, but about one magnetic run in fifty ended in another state."}, "notes": ["The values with spin–orbit coupling rest on a further run, with no atom moved and the spins started along c. All the others leave it out.", "A label such as Sb1 counts that element's sites, in the structure's order.", "Its gap is called direct or indirect in the zone of the magnetic cell, which is twice as large as the crystal's primitive cell and folds its bands.", "r²SCAN can choose the wrong magnetic order, or give one to a crystal that really has none."], "caution": "Some of these results are doubtful; see the notes after them.", "values": {"formation_energy_eV_per_atom": -1.998, "energy_above_hull_meV_per_atom": 55, "cohesive_energy_eV_per_atom": 4.91, "band_gap_eV": 1.2, "gap_is_direct": false, "least_direct_gap_eV": 1.23, "density_g_per_cm3": 4.32, "volume_Å3_per_atom": 13.83, "magnetic_order": "antiferromagnetic", "kind_of_order_is_decided_in_this_method": true, "net_moment_μB_per_formula_unit": 0.0, "formation_energy_with_spin_orbit_eV_per_atom": -1.991, "band_gap_with_spin_orbit_eV": 1.2, "dimensions_of_bonding": 3, "is_polar": true, "nearest_neighbours_Å": {"P–O": 1.53, "Sb–O": 1.99, "Sn–O": 2.02}, "neighbours": {"Sn": "6 O (4 at 2.02 to 2.17 and 2 at 2.81 Å)", "Sb1 and Sb3": "6 O (4 at 1.99 to 2.20 and 2 at 2.86 to 2.90 Å) [more O from 3.40 Å]", "Sb2": "4 O (1 at 2.00, 1 at 2.06 and 2 at 2.21 Å) [SbO₄, all to one side, with angles of 80, 97 and 150°]", "P1, P2, P3 and P4": "4 O at 1.53 to 1.56 Å", "O1, O2 and O9": "1 P at 1.53 to 1.54 Å and 1 Sn at 2.02 to 2.17 Å (P–O–Sn 124 to 134°)", "O3, O4, O5, O6, O7 and O8": "1 P at 1.54 to 1.56 Å and 1 Sb at 1.99 to 2.07 Å (P–O–Sb 121 to 131°)", "O10 and O12": "1 P at 1.53 Å and 2 Sb (1 at 2.20 and 1 at 2.86 to 2.90 Å)", "O11": "1 P at 1.54 Å, 1 Sb at 2.21 Å (P–O–Sb 129°) and 1 Sn at 2.81 Å"}, "shortest_distances_of_other_pairs_Å": {"Sb–P": 3.15}, "lowest_mixture_of_other_formulas": [{"formula": "SbPO4", "space_group": "P2_1/m", "share_of_atoms": 0.75, "formation_energy_eV_per_atom": -2.025, "structure_is_from": "the Materials Project"}, {"formula": "SnPO4", "space_group": "P2_1/c", "share_of_atoms": 0.25, "formation_energy_eV_per_atom": -2.134, "structure_is_by_analogy": true}], "energy_above_that_mixture_meV_per_atom": 55}, "structure": {"cell": {"a": 5.173, "b": 6.716, "c": 9.555, "beta": 89.17}, "sites": [["Sn", "1a", 0.1983, 0, -0.0249], ["Sb", "1a", 0.0121, 0, 0.4665], ["Sb", "1b", 0.6971, 0.5, 0.1516], ["Sb", "1b", 0.4996, 0.5, 0.6473], ["P", "1a", 0.6606, 0, 0.1959], ["P", "1a", 0.5392, 0, 0.6928], ["P", "1b", 0.1428, 0.5, 0.9178], ["P", "1b", 0.0432, 0.5, 0.4196], ["O", "1a", 0.3693, 0, 0.1644], ["O", "1a", 0.5357, 0, 0.8537], ["O", "1a", 0.6727, 0, 0.3572], ["O", "1a", 0.8318, 0, 0.6525], ["O", "1b", 0.334, 0.5, 0.4583], ["O", "1b", 0.8511, 0.5, 0.9588], ["O", "1b", 1.0407, 0.5, 0.2571], ["O", "1b", 1.1512, 0.5, 0.7562], ["O", "2c", 0.2791, 0.3168, 0.9772], ["O", "2c", 0.4005, 0.1827, 0.6339], ["O", "2c", 0.801, 0.182, 0.1331], ["O", "2c", 0.9034, 0.317, 0.4778]], "relaxed_in": "r²SCAN", "before_relaxation": {"source": "a calculated one from the Alexandria database", "space_group": "Pm", "cell": {"a": 5.004, "b": 6.794, "c": 9.917, "beta": 95.45}, "sites": [["Sn", "1a", 0, 0, 0], ["Sb", "1a", 0.0585, 0, 0.4753], ["Sb", "1b", 0.5686, 0.5, 0.1344], ["Sb", "1b", 0.6396, 0.5, 0.6103], ["P", "1a", 0.5789, 0, 0.2088], ["P", "1a", 0.6135, 0, 0.6978], ["P", "1b", 0.0147, 0.5, 0.9133], ["P", "1b", 0.0507, 0.5, 0.3995], ["O", "1a", 0.2692, 0, 0.1958], ["O", "1a", 0.6421, 0, 0.8544], ["O", "1a", 0.6727, 0, 0.3618], ["O", "1a", 0.9109, 0, 0.6557], ["O", "1b", 0.3579, 0.5, 0.4113], ["O", "1b", 0.7163, 0.5, 0.9525], ["O", "1b", 0.9525, 0.5, 0.2477], ["O", "1b", 0.9959, 0.5, 0.7575], ["O", "2c", 0.165, 0.316, 0.9755], ["O", "2c", 0.4631, 0.1841, 0.6379], ["O", "2c", 0.6996, 0.177, 0.133], ["O", "2c", 0.9286, 0.3242, 0.4778]]}}, "notes_on_the_results": {"notes": ["DFT reaches this structure both by itself and after a learned potential has taken the relaxation's first steps. No distortion of lower symmetry was looked for, except any that an order of spins or orbitals brings, so the crystal may be unstable against one.", "The hull is built from a list of measured and predicted phases of these elements, in the same method. Most of those were relaxed by a learned potential and then loosely by DFT, which in a few left the potential's cell as it was. Unlike the crystal, the competing phases and elements weren't searched for opposed orders of spins that no one atom holds, which could lower some of them.", "The crystal's relaxation moved far from the starting structure.", "Through its 6 O, Sn shares an edge with 1 P, and corners with 2 Sb and 4 P. Through their 6 O, Sb1 and Sb3 each share an edge with 1 P, and corners with 4 Sb (Sb–O–Sb 128°) and 4 P. Through its 4 O, Sb2 shares corners with 2 Sn and 4 P. Through its 4 O, each P shares edges with 0 to 1 Sn and 0 to 1 Sb, and corners with 0 to 2 Sn and 2 to 4 Sb.", "The formation energy is relative to grey Sn, rhombohedral Sb, black P (measured enthalpies usually start from red P or else from white P, which lies higher) and O₂ molecules.", "Each spin is spread over several atoms or lies between them. The spin density's absolute value adds up to 0.97 μB per formula unit, and the moments within atomic spheres, without their signs, to 0.36. The state that counts as parallel spins has a net moment of 1.00 μB per formula unit.", "Where a spin is spread over several atoms, as here, the gap in r²SCAN was typically about half of HSE06's in our tests."]}, "run_times": {"relaxation_and_ground_state": ["The learned potential PET-MAD, first guess at the structure, which DFT may not use (24 atoms): 31 s on 4 vCPUs (AMD EPYC).", "r²SCAN single point, 16 runs: from 9 s (24 atoms, 36 k-points, spin-polarised, light settings) to 30 s (24 atoms, 120 k-points, spin-polarised) on 16 vCPUs (AMD EPYC), summing to 4.1 min.", "r²SCAN single point, 2 runs (24 atoms): 14 s (36 k-points, light settings) and 38 s (30 k-points, spin-polarised) on 4 vCPUs (AMD EPYC).", "r²SCAN relaxation, 5 runs (24 atoms): from 15 s (36 k-points, spin-polarised, 2 steps) to 57 s (48 k-points, spin-polarised, 14 steps) on 16 vCPUs (AMD EPYC), summing to 2.5 min.", "r²SCAN single point, 28 runs (spin-polarised): from 16 s (24 atoms, 18 k-points, light settings) to 10 min (48 atoms, 60 k-points) on 4 vCPUs (Intel Xeon), summing to 52 min.", "r²SCAN single point with band energies, 2 runs (48 atoms, 60 k-points, spin-polarised): 3.5 min (bands at 42 k-points) and 5.8 min (bands at 57 k-points) on 16 vCPUs (Intel Xeon).", "r²SCAN single point with band energies (48 atoms, 12 k-points, bands at 10 k-points, spin-polarised): 77 s on 4 vCPUs (Intel Xeon).", "r²SCAN+SOC single point with band energies (48 atoms, 12 k-points, bands at 10 k-points): 4.6 min on 16 vCPUs (AMD EPYC).", "Together these used 9.1 vCPU-hours."]}}